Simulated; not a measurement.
{"formula": "C4H14N2O10Te2V2", "space_group": "P-1", "property": "dielectric response", "method": {"name": "r²SCAN+U (U = 1 eV on V) perturbation theory for the field, and r²SCAN+U+rVV10 (U = 1 eV on V) finite displacements for the vibrations, at 0 K", "program": "dft", "known_error": "In our tests against measurements, in r²SCAN without a U, electronic permittivities under 5, in transition metals' compounds, were typically 10% off (4 crystals), and static ones under 20 were 4% off (85, mostly measured at room temperature), but no tested crystal was molecular or hydrogen-bonded."}, "notes": ["Harmonic stretches of bonds to H lie several per cent above the real ones.", "Any group that turns in the real crystal, and would add to the static permittivity, is held here in one orientation.", "The indices and the reflectance, at normal incidence, hold well below the gap and above the vibrations, and the polarisability is by Clausius and Mossotti's relation. A single permittivity is a mean over directions, and the single index and the reflectance follow from the mean electronic permittivity. The principal indices are listed lowest first, and the birefringence is their spread.", "Tensors have x along a and y in the plane of a and b, and a Born tensor is that of the atom at its site's listed position, with a row for each direction of the field. An element's sites are numbered in the structure's order.", "The listed frequencies are harmonic, at Γ and transverse, with each degenerate set given once. Stability away from Γ wasn't calculated.", "The values leave out spin–orbit coupling.", "The remaining notes are on the crystal's structure and ground state.", "In our tests on oxides, the gap in r²SCAN with a U missed measured ones by 0.5 eV on average, and was about as often too wide as too narrow."], "structure": {"cell": {"a": 5.602, "b": 6.364, "c": 9.428, "alpha": 84.09, "beta": 84.74, "gamma": 80.18}, "sites": [["N", "2i", 0.2008, 0.1706, 0.1644], ["H", "2i", 0.1192, 0.1401, 0.0764], ["H", "2i", 0.0819, 0.286, 0.2183], ["H", "2i", 0.2311, 0.0328, 0.2316], ["H", "2i", 0.2372, 0.4906, 0.9735], ["H", "2i", 0.3305, 0.5858, 0.1255], ["H", "2i", 0.4601, 0.7614, 0.7945], ["H", "2i", 0.4691, 0.8628, 0.9601], ["V", "2i", 0.1738, 0.2556, 0.7139], ["C", "2i", 0.3861, 0.4736, 0.0435], ["C", "2i", 0.4323, 0.2479, 0.114], ["O", "2i", 0.0319, 0.8283, 0.3905], ["O", "2i", 0.1218, 0.1526, 0.877], ["O", "2i", 0.1414, 0.5246, 0.7102], ["O", "2i", 0.3433, 0.4543, 0.4263], ["O", "2i", 0.4845, 0.1515, 0.6556], ["Te", "2i", 0.3226, 0.7194, 0.5063]], "relaxed_in": "r²SCAN+U+rVV10 (U = 1 eV on V)", "starting_structure": "a measured one from the Crystallography Open Database"}, "values": {"static_permittivity": 9.54, "electronic_permittivity": 3.47, "ionic_permittivity": 6.07, "refractive_index": 1.86, "principal_refractive_indices": [1.725, 1.898, 1.956], "birefringence": 0.232, "reflectance_below_the_gap": 0.091, "electronic_polarisability_Å3_per_formula_unit": 35.4, "static_permittivity_tensor": [[12.8, 0, -1.1], [0, 6.41, -2.65], [-1.1, -2.65, 9.4]], "electronic_permittivity_tensor": [[3.81, 0.05, -0.02], [0.05, 3.25, -0.32], [-0.02, -0.32, 3.34]], "born_charges_e": [{"site": "N", "mean": -0.77, "tensor": [[-0.64, 0.08, 0.13], [0.05, -0.78, 0.09], [0.11, 0, -0.9]]}, {"site": "H1", "mean": 0.65, "tensor": [[0.33, 0.09, 0.13], [0.08, 0.36, -0.11], [0.12, 0.02, 1.24]]}, {"site": "H2", "mean": 0.65, "tensor": [[0.57, -0.43, -0.22], [-0.47, 0.87, 0.39], [-0.32, 0.44, 0.5]]}, {"site": "H3", "mean": 0.49, "tensor": [[0.43, -0.02, 0.04], [-0.08, 0.63, -0.32], [0.04, -0.28, 0.42]]}, {"site": "H4", "mean": 0.01, "tensor": [[-0.09, 0, -0.08], [0.01, 0.03, 0.06], [-0.06, 0.12, 0.09]]}, {"site": "H5", "mean": -0.02, "tensor": [[0.1, 0.01, 0.07], [-0.01, -0.1, -0.07], [0.01, -0.1, -0.06]]}, {"site": "H6", "mean": 0.02, "tensor": [[-0.04, 0, -0.07], [0.01, 0.15, 0.08], [-0.05, 0.02, -0.07]]}, {"site": "H7", "mean": 0.03, "tensor": [[0.02, -0.01, 0.09], [-0.02, 0.02, -0.16], [0.12, -0.11, 0.04]]}, {"site": "V", "mean": 3.69, "tensor": [[4.5, 0.87, 0.47], [0.27, 3.2, -0.39], [-0.2, -0.3, 3.38]]}, {"site": "C1", "mean": 0.06, "tensor": [[0.03, -0.02, 0.07], [0.06, 0.01, 0.03], [0.01, 0.07, 0.12]]}, {"site": "C2", "mean": 0.4, "tensor": [[0.57, 0.16, -0.11], [0.14, 0.28, -0.04], [-0.1, -0.08, 0.37]]}, {"site": "O1", "mean": -2.39, "tensor": [[-4.28, -0.29, -2.48], [0.11, -1.21, -0.01], [-1.39, -0.15, -1.66]]}, {"site": "O2", "mean": -1.67, "tensor": [[-0.85, -0.12, 0.06], [-0.16, -1.04, 0.98], [0.37, 0.74, -3.12]]}, {"site": "O3", "mean": -1.75, "tensor": [[-1.14, -0.87, 0.74], [-0.15, -2.82, 0.32], [0.51, 0.53, -1.3]]}, {"site": "O4", "mean": -1.55, "tensor": [[-1.89, 0.97, 0.11], [0.43, -1.75, -0.05], [-0.27, 0.39, -1.0]]}, {"site": "O5", "mean": -2.05, "tensor": [[-3.29, 0.46, 1.69], [-0.01, -1.22, 0.45], [0.99, 0, -1.65]]}, {"site": "Te", "mean": 4.21, "tensor": [[5.67, -0.87, -0.63], [-0.24, 3.37, -1.23], [0.12, -1.31, 3.6]]}], "infrared_active_frequencies_cm-1": [67, 102, 121, 128, 140, 154, 168, 177, 192, 213, 224, 241, 280, 312, 328, 373, 394, 454, 462, 490, 511, 628, 650, 739, 801, 837, 878, 934, 953, 1051, 1064, 1134, 1291, 1295, 1347, 1410, 1459, 1485, 1501, 1660, 1664, 2997, 3022, 3071, 3089, 3141, 3228, 3360], "permittivity_that_each_adds": [0.09, 0.48, 0.72, 0.36, 0.18, 0.23, 0.18, 0.18, 0.04, 0.14, 0.96, 0.47, 0.21, 0.23, 0.21, 0.17, 0.01, 0.1, 0.02, 0.09, 0.01, 0.34, 0.21, 0.02, 0.13, 0.14, 0.01, 0.0, 0.07, 0.0, 0.0, 0.0, 0.0, 0.0, 0.0, 0.0, 0.0, 0.0, 0.02, 0.0, 0.0, 0.02, 0.0, 0.0, 0.0, 0.0, 0.01, 0.01], "other_optical_frequencies_cm-1": [60, 76, 78, 120, 133, 142, 165, 177, 189, 201, 214, 234, 255, 259, 311, 327, 343, 374, 380, 406, 469, 484, 490, 632, 682, 755, 766, 851, 955, 980, 997, 1029, 1081, 1203, 1226, 1336, 1347, 1373, 1415, 1460, 1477, 1492, 1659, 1662, 3000, 3009, 3052, 3089, 3140, 3229, 3361], "highest_polar_longitudinal_frequency_cm-1": 3372}, "ground_state": {"method": "r²SCAN+U+rVV10", "program": "dft", "energy_above_hull_meV_per_atom": 170, "magnetic_order": "none"}, "notes_on_the_results": {"notes": ["Of the 6.07 that the ions add to the mean permittivity, 0.96 comes from the vibration at 224 cm⁻¹ (kinetic energy 55% O, 22% Te and 14% V) and 0.72 from that at 121 cm⁻¹ (41% O and 34% C). The lowest vibration that adds 0.1 or more is at 102 cm⁻¹ (33% C, 25% O and 24% Te), and adds 0.48. The polar vibrations' mean frequency, weighted by what each adds and taken over inverse squares, is 177 cm⁻¹. That leaves out those under 102 cm⁻¹, which together add only 0.09.", "The lowest optical vibration's kinetic energy is 59% O and 27% V, and the highest one's 93% H.", "The structure's symmetry forbids piezoelectricity."]}, "run_times": {"this_property": ["r²SCAN+U+rVV10 finite-difference Γ-point phonons with their ground state (34 atoms, 32 k-points): 13 min on 16 vCPUs (Intel Xeon).", "r²SCAN+U DFPT permittivity and Born charges with their ground state (34 atoms, 32 k-points, further k-points of its own for the field's response): 76 s on 16 vCPUs (Intel Xeon).", "Together these used 3.7 vCPU-hours."]}}